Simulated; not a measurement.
{"formula": "ErIrSi", "space_group": "Pnma", "property": "orbital make-up of the electronic states", "method": {"name": "r²SCAN, with Löwdin's projections of the states", "program": "our DFT code", "known_error": "In our tests on 61 crystals, our DFT code and VASP agreed within 0.05 eV on a centre and 1 point on a share nine times in ten, but another choice of orbitals often changes a share by 10 to 60% of itself, and typically moves a centre by 0.1 eV, or by 0.3 for an early metal's d and 0.7 for a metal's p."}, "notes": ["Our DFT code projects the states on free atoms' orbitals, made orthogonal by Löwdin's method, and our own script averages over energy, so counts and shares are approximate.", "A shell's centre is the mean energy of the middle 80% of its filled states, over all its element's atoms, and its marks are the means around their 10% and 90% points. Its count includes its share of the bonds, so a formally empty shell has one too.", "Energies are from the Fermi level, and states are counted down to −12 eV, or −17 for Er 5d and Si 3p. A shell may have gaps between its marks, so its centre is a mean and needn't be a level. Weight in a distant band can pull a mark far out, and the centre too.", "Densities of states are of both spins, and are converged to about 5%, except beside narrow peaks and in dips. Those at the Fermi level are averaged over about 0.1 eV, so beside a steep edge they take in its tail.", "The rest of the states lies in shells that aren't named, such as most elements' outer s, or in no orbital, as between the atoms. Most metals' empty p shells aren't projected on, so their neighbours' counts and shares take in part of that weight.", "The d shell of Er is wide enough to take in part of the neighbours' states, so its weight in the filled states and at the Fermi level can be too high.", "These states are calculated without spin–orbit coupling, which would split Ir 5d.", "The remaining notes are on the crystal's structure and ground state.", "Er is calculated as trivalent, with its 4f electrons held in the core, so their moment and levels are left out. Its PAW file is pslibrary's, regenerated with an added f projector that was set by agreement with VASP.", "The ground state's values with spin–orbit coupling are our DFT code's without it, plus the changes that VASP finds in r²SCAN, since our DFT code can't add it with our PAW files that hold 4f electrons in the core."], "values": {"filled_shells": {"Er 5d": {"electrons_per_atom": 2.2, "centre_eV": -2.99, "lower_mark_eV": -7.7, "upper_mark_eV": -0.5}, "Ir 5d": {"electrons_per_atom": 8.0, "centre_eV": -3.28, "lower_mark_eV": -5.4, "upper_mark_eV": -1.4}, "Si 3p": {"electrons_per_atom": 2.9, "centre_eV": -3.8, "lower_mark_eV": -6.0, "upper_mark_eV": -0.8}}, "states_at_the_fermi_level_per_eV_per_atom": 0.31, "mean_states_per_eV_per_atom_in_ranges_from_the_fermi_level": {"−1.5 to 0 eV": 0.53, "−0.3 to 0 eV": 0.36, "0 to 0.3 eV": 0.33, "0 to 1.5 eV": 0.43}, "shares_at_the_fermi_level_percent": {"Er 5d": 38, "Ir 5d": 30, "Si 3p": 21, "the rest": 11}, "states_at_the_fermi_level_per_eV_per_atom_of_its_element": {"Er 5d": 0.35, "Ir 5d": 0.28, "Si 3p": 0.2}}, "structure": {"cell": {"a": 6.773, "b": 4.192, "c": 7.372}, "sites": [["Er", "4c", 0.0017, 0.25, 0.188], ["Ir", "4c", 0.1569, 0.25, 0.566], ["Si", "4c", 0.2976, 0.25, 0.8891]], "relaxed_in": "r²SCAN", "starting_structure": "a measured one from the Crystallography Open Database"}, "ground_state": {"method": "r²SCAN", "program": "our DFT code", "energy_above_hull_meV_per_atom": 0, "magnetic_order_without_4f_moments": "none"}, "notes_on_the_results": {"notes": ["Within 1.5 eV of the Fermi level the density of states, per eV and atom and averaged over about 0.1 eV, is highest (0.79) at −0.95 eV. Within 1.5 eV of the Fermi level it is lowest (0.31) at the Fermi level."]}, "run_times": {"this_property": ["Our DFT code, r²SCAN single point with density of states (12 atoms, 270 k-points, 1,440-point k-mesh for the density of states): 31 s on 16 vCPUs (AMD EPYC)."]}}